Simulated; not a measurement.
{"formula": "NbVGaC", "space_group": "P-3m1", "property": "relaxed structure and formation energy", "method": {"name": "r²SCAN", "program": "dft", "known_error": "On alloys and other crystals with few anions or none in our tests, it missed measured formation enthalpies by 0.05 eV per atom and volumes by 1.5% on average. Its competing phases and elements may have used any of our builds. Put on one zero, their energies agreed within 0.13 meV per atom in nine of ten, but about one magnetic run in fifty ended in another state."}, "notes": ["A learned potential took the relaxation's first steps, and DFT finished it. No distortion of lower symmetry was looked for, except any that an order of spins or orbitals brings, so the crystal may be unstable against one.", "The hull is built from a list of measured and predicted phases of these elements, in the same method. Most of those were relaxed by a learned potential and then loosely by DFT, which in a few left the potential's cell as it was.", "In our tests the cohesive energies of 22 transition metals missed by 0.4 eV per atom on average, and a compound carries its elements' errors in proportion.", "The states at the Fermi level are averaged over about 0.1 eV.", "A label such as C1 counts that element's sites, in the structure's order.", "The formation energy is relative to bcc Nb, bcc V, α-Ga and graphite.", "Our list of phases has no other structure of this formula, so none was compared."], "values": {"formation_energy_eV_per_atom": -0.561, "energy_above_hull_meV_per_atom": 35, "cohesive_energy_eV_per_atom": 5.95, "band_gap_eV": 0.0, "states_at_fermi_level_per_eV_per_atom": 0.57, "unenhanced_sommerfeld_coefficient_mJ_per_K2_per_mol_of_atoms": 1.34, "density_g_per_cm3": 7.1, "volume_Å3_per_atom": 13.18, "magnetic_order": "none", "dimensions_of_bonding": 3, "is_polar": false, "nearest_neighbours_Å": {"V–C": 2.04, "Nb–C": 2.17, "V–Ga": 2.7}, "neighbours": {"Nb": "3 C at 2.17 Å, 3 Ga at 2.83 Å and 9 Nb (6 at 3.05 and 3 at 3.08 Å)", "V": "3 C at 2.04 Å, 3 Ga at 2.70 Å and 9 V (3 at 2.71 and 6 at 3.05 Å)", "Ga": "3 V at 2.70 Å, 3 Nb at 2.83 Å and 6 Ga at 3.05 Å [anticuboctahedron]", "C1": "6 Nb at 2.17 Å [CNb₆ octahedron]", "C2": "6 V at 2.04 Å [CV₆ octahedron, angles 83 to 97°]"}, "lowest_mixture_of_other_formulas": [{"formula": "Nb2GaC", "space_group": "P6_3/mmc", "share_of_atoms": 0.5, "formation_energy_eV_per_atom": -0.604, "structure_is_from": "the Materials Project"}, {"formula": "V2GaC", "space_group": "P6_3/mmc", "share_of_atoms": 0.5, "formation_energy_eV_per_atom": -0.586, "structure_is_from": "the Materials Project"}], "energy_above_that_mixture_meV_per_atom": 35}, "structure": {"cell": {"a": 3.048, "c": 13.109}, "sites": [["Nb", "2d", "1/3", "2/3", 0.0963], ["V", "2d", "1/3", "2/3", 0.4212], ["Ga", "2d", "1/3", "2/3", 0.7351], ["C", "1a", 0, 0, 0], ["C", "1b", 0, 0, 0.5]], "relaxed_in": "r²SCAN", "before_relaxation": {"source": "a calculated one, made by putting other elements into a structure from the Materials Project or the Crystallography Open Database and relaxing it with the learned potential PET-OMat", "space_group": "P-3m1", "cell": {"a": 3.065, "c": 13.213}, "sites": [["Nb", "2d", "1/3", "2/3", 0.0964], ["V", "2d", "1/3", "2/3", 0.4207], ["Ga", "2d", "1/3", "2/3", 0.7343], ["C", "1a", 0, 0, 0], ["C", "1b", 0, 0, 0.5]]}}, "notes_on_the_results": {"notes": ["Through its 3 C, Nb shares edges with 3 Nb, and corners with 9 Nb (Nb–C–Nb 89 to 180°). Through its 3 C, V shares edges with 3 V, and corners with 9 V (V–C–V 97 to 180°). That count leaves out Ga.", "No lower state came from starting with parallel or opposed spins."]}, "run_times": {"relaxation_and_ground_state": ["The learned potential PET-OMat, first guess at the structure, which DFT may not use (8 atoms): 8 s on 4 vCPUs (AMD EPYC).", "r²SCAN single point, 9 runs (8 atoms): from 8 s (432 k-points, light settings) to 17 s (432 k-points, spin-polarised, light settings) on 4 vCPUs (AMD EPYC), summing to 1.8 min.", "r²SCAN single point, 3 runs (16 atoms, spin-polarised, light settings): from 12 s (225 k-points) to 19 s (288 k-points) on 16 vCPUs (AMD EPYC), summing to 49 s.", "r²SCAN relaxation (8 atoms, 432 k-points, 7 steps): 7 s on 16 vCPUs (AMD EPYC).", "r²SCAN single point with band energies (8 atoms, 441 k-points, bands at 192 k-points): 15 s on 4 vCPUs (AMD EPYC).", "Together these used 24 vCPU-minutes."]}}